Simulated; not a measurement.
{"formula": "Ba3In2Al3", "space_group": "P6_3/mmc", "property": "surface energy and work function", "of": {"face": "(0 0 0 1)", "termination": "half a plane of Ba, with In at 1.67 Å beneath it as cut"}, "method": {"name": "r²SCAN on a slab", "program": "dft", "known_error": "In our r²SCAN tests, work functions were 0.2 eV too low on average and up to 0.7 (37 faces of 16 crystals), and five elements' mean surface energies within 21% of measurement; compounds' are untested."}, "notes": ["The surface stress is rough: in our test on one face of a metal, it went from 0.8 to 1.9 N/m with the mesh and the thickness.", "The cut leaves half of one plane on each side, and a face that ends in a whole plane can have very different values.", "The cut breaks 15.3 Ba–In (3.61 to 3.92 Å), 9.2 Ba–Al (4.10 Å) and 9.2 Ba–Ba (4.05 Å) bonds per nm², for the two new faces together.", "The slab is bare and stoichiometric. A learned potential (PET-OMat) chose its cut and starting positions, from which r²SCAN relaxed it. A reconstruction may have been missed, and no other thickness was tried."], "values": {"surface_energy_J_per_m2": 0.44, "work_function_eV": 2.43, "tensile_surface_stress_averaged_over_directions_N_per_m": 0.3, "outer_atoms_move_out_from_slab_middle_A": {"Ba": -0.7}}, "structure": {"cell": {"a": 6.153, "c": 15.094}, "sites": [["Ba", "2a", 0, 0, 0], ["Ba", "4f", "1/3", "2/3", 0.1288], ["In", "4f", "1/3", "2/3", 0.6104], ["Al", "6h", 0.8495, 0.699, 0.25]], "relaxed_in": "r²SCAN", "starting_structure": "a guess, made by putting other elements into another crystal's structure, and relaxing or resizing it with learned potentials", "slab": {"atoms": 32, "thickness_A": 15.1, "surface_cell": {"a": 6.15, "b": 10.66, "gamma": 90.0}}}, "ground_state": {"method": "r²SCAN", "program": "dft", "energy_above_hull_meV_per_atom": 5, "magnetic_order": "none"}, "run_times": {"this_property": ["The learned potential PET-OMat, first guess at the structure, which DFT may not use (16 atoms): 9 s on 4 vCPUs (Intel Xeon).", "The learned potential PET-OMat, screening and relaxations of candidate slabs, 3 runs (at most 112 atoms): from 67 s (1 face) to 4.9 min (14 faces) on 16 vCPUs (Intel Xeon), summing to 7.9 min.", "r²SCAN relaxation in a fixed cell, 6 runs (cell with vacuum): from 39 s (32 atoms, 18 k-points, 7 steps) to 4.8 min (96 atoms, 9 k-points, 7 steps) on 16 vCPUs, summing to 16 min.", "r²SCAN single point, 10 runs: from 26 s (32 atoms, 270 k-points) to 5.5 min (96 atoms, 20 k-points, cell with vacuum) on 16 vCPUs, summing to 15 min.", "Together these used 10 vCPU-hours.", "These runs were for 6 cuts of its faces together."]}}